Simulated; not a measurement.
{"formula": "C30H30Fe2N6O11", "space_group": "C2", "property": "relaxed structure and formation energy", "method": {"name": "r²SCAN+rVV10", "program": "dft", "known_error": "On molecular and organic crystals with hydrogen in our tests, none with a Hubbard U, it put 14 formation energies 0.1 eV per atom below their measured enthalpies, and made volumes 5% too small, on average. Its competing phases and elements may have used any of our builds. Put on one zero, their energies agreed within 0.13 meV per atom in nine of ten, but about one magnetic run in fifty ended in another state."}, "notes": ["The hull is built from a list of measured and predicted phases of these elements, in the same method. Most of those were relaxed by a learned potential and then loosely by DFT, which in a few left the potential's cell as it was.", "In our tests the cohesive energies of 22 transition metals missed by 0.4 eV per atom on average, and a compound carries its elements' errors in proportion.", "The formation energy leaves out zero-point energy, which matters with so much hydrogen.", "The cohesive energy is relative to free atoms, and not to free molecules.", "An organic compound can lie far above the hull and still keep, since its bonds change only over high barriers.", "The groups are judged by their atoms' distances, and leave out bonds to metals.", "A label such as N1 counts that element's sites, in the structure's order.", "The formation energy is relative to N₂ molecules, H₂ molecules, ferromagnetic bcc Fe, graphite and O₂ molecules.", "Our list of phases has no other structure of this formula, so none was compared.", "Without a U, the gap in r²SCAN+rVV10 of a compound with moments on an open d shell can be several times too narrow.", "r²SCAN+rVV10 can choose the wrong magnetic order, or give one to a crystal that really has none."], "caution": "Some of these results are doubtful; see the notes after them.", "structure": {"cell": {"a": 19.731, "b": 8.645, "c": 9.299, "beta": 97.02}, "sites": [["N", "4c", 0.0855, 0, 0.1189], ["N", "4c", 0.1125, 0.5076, 0.6974], ["N", "4c", 0.1158, 0.8, 0.3758], ["H", "4c", 0.0419, 0.3664, 0.1834], ["H", "4c", 0.0547, 0.5272, 0.494], ["H", "4c", 0.0751, 0.3342, 0.5523], ["H", "4c", 0.0566, 0.9214, 0.5054], ["H", "4c", 0.0883, 0.6154, 0.8805], ["H", "4c", 0.1393, 0.4566, 0.4939], ["H", "4c", 0.1495, 0.4149, 0.0732], ["H", "4c", 0.1491, 0.9525, 0.7078], ["H", "4c", 0.1673, 0.9227, 0.0207], ["H", "4c", 0.1823, 0.3364, 0.775], ["H", "4c", 0.1872, 0.5122, 0.8768], ["H", "4c", 0.2128, 0.1857, -0.0133], ["H", "4c", 0.2187, 0.5051, 0.7059], ["H", "4c", 0.2208, 0.1913, 0.5447], ["H", "4c", 0.2369, 0.3341, 0.3132], ["Fe", "4c", 0.0426, 0.779, 0.1736], ["C", "4c", 0.0128, 0.0798, 0.7707], ["C", "4c", 0.0507, 0.1211, 0.1624], ["C", "4c", 0.069, 0.5824, 0.7692], ["C", "4c", 0.0719, 0.2725, 0.1469], ["C", "4c", 0.0938, 0.453, 0.5499], ["C", "4c", 0.1067, 0.8734, 0.4982], ["C", "4c", 0.1314, 0.298, 0.0849], ["C", "4c", 0.142, 0.0247, 0.0567], ["C", "4c", 0.167, 0.1723, 0.0387], ["C", "4c", 0.1587, 0.8887, 0.6123], ["C", "4c", 0.1791, 0.4624, 0.7684], ["C", "4c", 0.1769, 0.7377, 0.3627], ["C", "4c", 0.1824, 0.6606, 0.2197], ["C", "4c", 0.2219, 0.823, 0.5992], ["C", "4c", 0.2312, 0.745, 0.4724], ["O", "2a", 0, 0.7295, 0], ["O", "4c", 0.0091, 0.6158, 0.7163], ["O", "4c", 0.0207, 0.9336, 0.7519], ["O", "4c", 0.0516, 0.182, 0.739], ["O", "4c", 0.1281, 0.6666, 0.1285], ["O", "4c", 0.2363, 0.5983, 0.1968]], "relaxed_in": "r²SCAN+rVV10", "before_relaxation": {"source": "a measured one from the Crystallography Open Database", "space_group": "C2", "cell": {"a": 19.67, "b": 8.913, "c": 9.469, "beta": 96.66}, "sites": [["N", "4c", 0.0845, 0, 0.1253], ["N", "4c", 0.1103, 0.5118, 0.7109], ["N", "4c", 0.1175, 0.7978, 0.3706], ["H", "4c", 0.0394, 0.3319, 0.1944], ["H", "4c", 0.0551, 0.5222, 0.513], ["H", "4c", 0.0695, 0.3722, 0.5622], ["H", "4c", 0.0698, 0.9055, 0.5025], ["H", "4c", 0.0821, 0.6139, 0.8575], ["H", "4c", 0.1343, 0.4627, 0.5177], ["H", "4c", 0.1355, 0.3985, 0.0838], ["H", "4c", 0.1528, 0.924, 0.6837], ["H", "4c", 0.1591, 0.9416, 0.0239], ["H", "4c", 0.1784, 0.3659, 0.7812], ["H", "4c", 0.184, 0.5094, 0.8564], ["H", "4c", 0.1974, 0.1926, 0.0027], ["H", "4c", 0.2155, 0.5049, 0.7212], ["H", "4c", 0.2286, 0.206, 0.5573], ["H", "4c", 0.2411, 0.328, 0.3487], ["Fe", "4c", 0.0435, 0.7823, 0.1728], ["C", "4c", 0.0119, 0.0671, 0.7537], ["C", "4c", 0.0499, 0.114, 0.1743], ["C", "4c", 0.0662, 0.5843, 0.7787], ["C", "4c", 0.0689, 0.2612, 0.1599], ["C", "4c", 0.0927, 0.4611, 0.5646], ["C", "4c", 0.1101, 0.8689, 0.4916], ["C", "4c", 0.1254, 0.2923, 0.0922], ["C", "4c", 0.139, 0.0309, 0.0573], ["C", "4c", 0.1606, 0.176, 0.04], ["C", "4c", 0.1626, 0.881, 0.6017], ["C", "4c", 0.1777, 0.4737, 0.779], ["C", "4c", 0.1781, 0.7354, 0.3552], ["C", "4c", 0.1821, 0.6597, 0.2134], ["C", "4c", 0.2248, 0.8166, 0.5855], ["C", "4c", 0.233, 0.742, 0.4608], ["O", "2a", 0, 0.7493, 0], ["O", "4c", 0.0065, 0.6158, 0.7272], ["O", "4c", 0.019, 0.9252, 0.7417], ["O", "4c", 0.0493, 0.1634, 0.7144], ["O", "4c", 0.1278, 0.6704, 0.1254], ["O", "4c", 0.2345, 0.5955, 0.1898]]}}, "values": {"formation_energy_eV_per_atom": -0.34, "energy_above_hull_meV_per_atom": 193, "cohesive_energy_eV_per_atom": 5.04, "band_gap_eV": 1.84, "gap_is_direct": true, "least_direct_gap_eV": 1.84, "density_g_per_cm3": 1.61, "volume_Å3_per_atom": 9.96, "magnetic_order": "antiferromagnetic", "kind_of_order_is_decided_in_this_method": true, "net_moment_μB_per_formula_unit": 0.0, "covalent_groups_of_non_metals_per_formula_unit": {"C6H4NO2": 4, "C3H7NO": 2}, "dimensions_of_bonding": 0, "is_polar": true, "nearest_neighbours_Å": {"H–C": 1.08, "C–O": 1.23, "N–C": 1.32, "Fe–O": 1.78}, "neighbours": {"N1 and N3": "2 C at 1.33 to 1.34 Å (119° apart) and 1 Fe at 2.18 to 2.23 Å", "N2": "3 C (1 at 1.32 and 2 at 1.45 Å)", "H1, H2, H3, H4, H5, H6, H7, H8, H9, H10, H11, H12, H13, H14 and H15": "1 C at 1.08 to 1.10 Å", "Fe": "4 O (1 at 1.78 and 3 at 2.01 to 2.08 Å) and 2 N at 2.18 and 2.23 Å [FeO₄N₂ octahedron, uneven bonds, angles 75 to 104°]", "C1 and C13": "2 O at 1.23 to 1.29 Å (125 to 126° apart) and 1 C at 1.50 to 1.51 Å", "C2 and C12": "1 N at 1.34 Å and 2 C at 1.39 to 1.51 Å", "C3": "1 H at 1.10 Å, 1 O at 1.26 Å and 1 N at 1.32 Å (O–C–N 124°)", "C4, C7, C9, C10, C14 and C15": "1 H at 1.08 Å and 2 C at 1.39 Å (C–C–C 118 to 119°)", "C5 and C11": "3 H at 1.09 Å and 1 N at 1.45 Å", "C6 and C8": "1 H at 1.08 to 1.09 Å, 1 N at 1.33 Å and 1 C at 1.39 Å (N–C–C 122°)", "O1": "2 Fe at 1.78 Å (152° apart)", "O2, O3 and O5": "1 C at 1.26 to 1.29 Å and 1 Fe at 2.01 to 2.08 Å (C–O–Fe 117 to 122°)", "O4 and O6": "1 C at 1.23 Å"}, "shortest_distances_of_other_pairs_Å": {"Fe–Fe": 3.45}, "lowest_mixture_of_other_formulas": [{"formula": "C", "share_of_atoms": 0.365}, {"formula": "NH3·H2O", "space_group": "Pbca", "share_of_atoms": 0.325, "formation_energy_eV_per_atom": -0.675}, {"formula": "(NH4)2CO3·H2O", "space_group": "Pnma", "share_of_atoms": 0.251, "formation_energy_eV_per_atom": -0.855, "structure_is_from": "OQMD"}, {"formula": "Fe3O4", "space_group": "Fd-3m", "share_of_atoms": 0.059, "formation_energy_eV_per_atom": -1.677, "structure_is_from": "the Materials Project"}], "energy_above_that_mixture_meV_per_atom": 193}, "measured": ["Measured at 213 K: a = 19.670 Å, b = 8.913 Å, c = 9.469 Å and β = 96.66° (Journal of the American Chemical Society, 2000; COD 4116114). The relaxed volume is 4.5% smaller. In the measured cell, the relaxed fractional coordinates put every atom but H within 0.28 Å of its measured place, and every H within 0.39 Å. A measured place of H is often rough, above all where it was found with X-rays, which hardly see H and put it too near the atom that it is bonded to."], "notes_on_the_results": {"notes": ["DFT reaches this structure both by itself and after a learned potential has taken the relaxation's first steps. No distortion of lower symmetry was looked for, except any that an order of spins or orbitals brings, so the crystal may be unstable against one.", "Some of its opposed spins lie within one molecule or ion, so they may only be paired there, with no long-range order.", "Through its 2 N and 4 O, Fe shares a corner with 1 Fe (Fe–O–Fe 152°). That count leaves out C.", "The strongest bonds, judged by their lengths, form separate Fe₂C₃₀O₁₁N₆H₃₀ groups, and the shortest contact between those is H–H at 2.18 Å. Between atoms other than H it is C–O at 3.09 Å.", "The band gap is direct, at Γ."]}, "run_times": {"relaxation_and_ground_state": ["The learned potential PET-OMat, first guess at the structure, which DFT may not use (79 atoms): 60 s on 4 vCPUs (AMD EPYC).", "r²SCAN+rVV10 single point, 19 runs: from 6 s (79 atoms, 9 k-points, light settings) to 99 s (158 atoms, 18 k-points, spin-polarised, light settings) on 16 vCPUs, summing to 10 min.", "r²SCAN+rVV10 relaxation, 8 runs (79 atoms): from 24 s (30 k-points, 2 steps) to 2.5 min (15 k-points, spin-polarised, 13 steps) on 16 vCPUs (Intel Xeon), summing to 11 min.", "r²SCAN+rVV10 single point with band energies, 2 runs (79 atoms, 50 k-points, spin-polarised): 2.1 min (bands at 8 k-points) and 3.5 min (bands at 94 k-points) on 16 vCPUs (Intel Xeon).", "Together these used 7.2 vCPU-hours."]}}